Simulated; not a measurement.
{"formula": "SrCr2O7", "space_group": "P4_2/nmc", "property": "Bader charges", "method": {"name": "r²SCAN, with Bader's analysis of the density", "program": "our DFT code", "known_error": "In our tests on over 100 crystals, our DFT code's and VASP's mean charges of an element differed by 0.01 e in the median, and by about 0.3 e at most, in perchlorates, where our DFT code's match a calculation with all the electrons."}, "notes": ["Sites are numbered by element in the order of the structure's list, and are given only where an element's atoms differ by 0.05 e or more.", "A Bader charge is not an oxidation state: in a salt it's usually smaller, and in an alloy it also counts how the atoms share the space.", "Our own script averages the atoms' charges, and gives any maximum of the density on a bond between two like atoms of a non-metal or metalloid to those atoms.", "The remaining notes are on the crystal's structure and ground state.", "In a chromate or an alkali metal's vanadate, the gap in r²SCAN can be too wide, as four were by 15 to 23% in our tests."], "values": {"mean_charges_e": {"Sr": 1.73, "Cr": 2.2, "O": -0.88}, "charges_of_unlike_sites_e": {"O1": -0.98, "O2": -0.95, "O3": -0.94, "O4": -0.93, "O5": -0.83, "O6": -0.82}, "mean_basin_volumes_Å3": {"Sr": 17.0, "Cr": 7.2, "O": 16.8}}, "structure": {"origin_choice": 2, "cell": {"a": 11.153, "c": 9.598}, "sites": [["Sr", "8f", 0.0509, 0.9491, 0.25], ["Cr", "8g", 0.25, 0.1115, 0.517], ["Cr", "8g", 0.25, 0.6005, 0.9471], ["O", "4c", 0.75, 0.25, 0.1064], ["O", "4d", 0.25, 0.25, 0.4302], ["O", "8g", 0.25, 0.0059, 0.3988], ["O", "8g", 0.25, 0.5983, 0.1172], ["O", "16h", 0.0356, 0.6319, 0.6101], ["O", "16h", 0.1053, 0.1336, 0.1134]], "relaxed_in": "r²SCAN", "starting_structure": "a measured one from the Crystallography Open Database"}, "ground_state": {"method": "r²SCAN", "program": "our DFT code", "energy_above_hull_meV_per_atom": 0, "magnetic_order": "none"}, "run_times": {"this_property": ["Our DFT code, r²SCAN single point with Bader charges (80 atoms, 36 k-points): 61 s on 16 vCPUs (AMD EPYC)."]}}